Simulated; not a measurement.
{"formula": "MgGeP2", "space_group": "P-4m2", "property": "lattice thermal conductivity", "of": {"temperature_K": 600}, "method": {"name": "the phonons' Boltzmann equation with three-phonon, four-phonon and isotope scattering, and wave-like tunnelling between branches, on forces from r²SCAN", "program": "The DFT code, phono3py 4.13 and FourPhonon 1.3, with our own scripts for the force constants", "known_error": "In our test of r²SCAN near 300 K on 44 crystals that are bonded in three dimensions, it lay typically 13% above single crystals' measured values and 50% above polycrystals', and one in ten was off by a factor of 2."}, "notes": ["The conductivity is a mean over directions, for the perfect lattice as it is at 0 K, whether or not that survives to this temperature.", "The force constants were fitted to the forces in 128 randomly displaced supercells, with Born charges found by perturbation theory with r²SCAN.", "The strongest bonds set the cubic forces' share, which says little of a loosely held atom.", "The carriers' medians are weighted by the heat that each mode carries, and that of the free path needn't be the product of the other two. These medians follow whichever modes still carry the heat, so more scattering can raise them.", "Branches are counted from the lowest at each wavevector.", "The phonons' mesh has 3,971 wavevectors, and a listed mode's share of the heat is that of all its equivalent wavevectors together. The modes nearest Γ also stand for the longer waves that the mesh misses, so their shares, and those of the lowest frequencies, depend on the mesh.", "Tunnelling between branches is in the conductivity, and is left out of the shares of the heat and of the medians.", "The grains' walls are taken to scatter every phonon. The values by axis within one grain include tunnelling.", "The crystal is taken as perfectly ordered, and any mixing of its elements on one kind of site, as in a solid solution, would usually lower the conductivity, and greatly if their masses differ widely.", "Wavevectors q are in the reciprocal axes of the conventional cell."], "structure": {"cell": {"a": 3.85, "c": 5.927}, "sites": [["Mg", "1a", 0, 0, 0], ["Ge", "1c", 0.5, 0.5, 0.5], ["P", "2g", 0, 0.5, 0.2693]], "relaxed_in": "r²SCAN", "starting_structure": "a calculated one from the Materials Project"}, "values": {"conductivity_W_per_m_K": 14, "conductivity_by_axis_W_per_m_K": {"a": 16, "b": 16, "c": 10}, "isotopically_pure_conductivity_W_per_m_K": 14, "conductivity_in_100_nm_grains_W_per_m_K": 8.4, "conductivity_by_axis_within_one_100_nm_grain_W_per_m_K": {"a": 9.9, "b": 9.9, "c": 5.3}, "frequency_below_which_heat_is_carried_in_100_nm_grains_cm-1": {"50%": 93, "90%": 176}, "percent_of_heat_by_the_lowest_three_branches_in_100_nm_grains": 74, "lattice_thermal_diffusivity_mm2_per_s": 7.5, "isochoric_heat_capacity_MJ_per_m3_K": 1.82, "heat_carriers": {"median_free_path_nm": 44, "median_speed_km_per_s": 3.2, "median_lifetime_ps": 13, "percent_of_heat_capacity_that_carries_half_the_heat": 2.3}, "frequency_below_which_heat_is_carried_cm-1": {"50%": 72, "90%": 152}, "percent_of_heat_by_frequency_cm-1": {"0 to 20": 8, "20 to 40": 15, "40 to 60": 16, "60 to 80": 16, "80 to 100": 16, "100 to 120": 10, "120 to 140": 6, "140 to 160": 5, "160 to 180": 2, "180 to 200": 2, "over 200": 4}, "percent_of_heat_by_branch": {"1": 30, "2": 30, "3": 22, "4": 7, "5": 7, "6": 1, "7 to 12": 1}, "modes_that_carry_the_most_heat": [{"branch": 2, "at": "q = (1/19, 0, 0)", "equivalent_wavevectors": 4, "frequency_cm-1": 17, "speed_km_per_s": 3.7, "lifetime_ps": 250, "percent_of_heat": 2.2}, {"branch": 3, "at": "q = (1/19, 0, 0)", "equivalent_wavevectors": 4, "frequency_cm-1": 31, "speed_km_per_s": 6.7, "lifetime_ps": 74, "percent_of_heat": 2.1}, {"branch": 3, "at": "q = (1/19, 0, 1/11)", "equivalent_wavevectors": 8, "frequency_cm-1": 45, "speed_km_per_s": 6.4, "lifetime_ps": 42, "percent_of_heat": 2.0}, {"branch": 1, "at": "q = (1/19, 0, 1/11)", "equivalent_wavevectors": 8, "frequency_cm-1": 20, "speed_km_per_s": 3.0, "lifetime_ps": 180, "percent_of_heat": 1.9}, {"branch": 2, "at": "q = (2/19, 1/19, 1/11)", "equivalent_wavevectors": 16, "frequency_cm-1": 42, "speed_km_per_s": 4.2, "lifetime_ps": 49, "percent_of_heat": 1.5}, {"branch": 1, "at": "q = (1/19, 1/19, 0)", "equivalent_wavevectors": 4, "frequency_cm-1": 22, "speed_km_per_s": 3.4, "lifetime_ps": 200, "percent_of_heat": 1.3}, {"branch": 2, "at": "q = (0, 0, 1/11)", "equivalent_wavevectors": 2, "frequency_cm-1": 18, "speed_km_per_s": 3.3, "lifetime_ps": 300, "percent_of_heat": 1.2}, {"branch": 1, "at": "q = (0, 0, 1/11)", "equivalent_wavevectors": 2, "frequency_cm-1": 18, "speed_km_per_s": 3.3, "lifetime_ps": 300, "percent_of_heat": 1.2}], "heat_capacity_weighted_anharmonic_linewidth_percent_of_frequency": 1.6, "cubic_forces_at_classical_thermal_displacements_percent_of_harmonic": 24, "four_phonon_percent_of_heat_carrying_phonons_scattering": 15, "tunnelling_percent_of_conductivity": 1}, "ground_state": {"method": "r²SCAN", "program": "dft", "energy_above_hull_meV_per_atom": 72, "magnetic_order": "none"}, "notes_on_the_results": {"notes": ["The conductivity would be 19% higher without four-phonon scattering, and 3% lower in the relaxation-time approximation.", "Our own correction for the longest sound waves, which phono3py's mesh samples poorly, gives 8% of the conductivity.", "By the fitted force constants, the lowest optical mode at Γ is 106 cm⁻¹, moving the atoms mostly perpendicular to c, with 40% of its kinetic energy on P, 33% on Mg and 26% on Ge; and the lowest mode of the waves that double the cell, at R, is 63 cm⁻¹, moving the atoms mostly perpendicular to c, with 67% of its kinetic energy on Ge and 33% on P. A mode can be low because its atoms are heavy, so these shares needn't show which atom is held most loosely.", "A separate calculation of its harmonic spectrum, by frozen waves, found no imaginary mode at its own wavevectors.", "The remaining notes are on the crystal's structure and ground state.", "Another structure of this formula, one from the Materials Project in space group I-42d, lies 68 meV per atom below the crystal.", "At its size, the gap in r²SCAN is typically 20 to 40% too narrow, by our tests, and can be under half the real one."]}, "run_times": {"this_property": ["Drawing of randomly displaced supercells: 1 s on 4 vCPUs (AMD EPYC).", "r²SCAN single point, 126 runs: from 7 s (16 atoms, 18 k-points) to 22 s (32 atoms, 12 k-points) on 4 vCPUs (AMD EPYC), summing to 27 min.", "r²SCAN single point, 6 runs: from 9 s (28 atoms, 20 k-points) to 15 s (32 atoms, 3×3×3 k-mesh) on 16 vCPUs, summing to 71 s.", "r²SCAN DFPT permittivity and Born charges with their ground state (4 atoms, 400 k-points, further k-points of its own for the field's response): 93 s on 4 vCPUs (AMD EPYC).", "phono3py and FourPhonon, phonon Boltzmann transport with three-phonon scattering and randomly sampled four-phonon processes, after a fit of force constants to given forces (4 atoms, 3,971 three-phonon q-points): 2.5 min on 16 vCPUs (Intel Xeon).", "Together these used 2.9 vCPU-hours."]}}